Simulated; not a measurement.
{"formula": "BaGa2Sb2O7", "space_group": "R32", "property": "effective masses", "method": {"name": "r²SCAN without spin–orbit coupling or phonons, as the bare bands' conductivity masses, averaged over each edge's carriers at 300 K", "program": "The DFT code and BoltzTraP2 26.3.1", "known_error": "In our tests against HSE06 with spin–orbit coupling, r²SCAN's mean masses were 8% off for the electrons of 12 semiconductors and 13% off for the holes of nine, which were mostly too light."}, "notes": ["A carrier's mass is the harmonic mean over directions.", "The distance to the next band is the least at one k-point, among the states within 0.1 eV of the edge.", "Coordinates of k are in the reciprocal axes of the conventional cell.", "The remaining notes are on the crystal's structure and ground state.", "The gap in r²SCAN is typically 20 to 30% too narrow, by our tests."], "structure": {"cell": {"a": 5.519, "c": 24.686}, "sites": [["Ba", "3a", 0, 0, 0], ["Ga", "6c", 0, 0, 0.4275], ["Sb", "6c", 0, 0, 0.2226], ["O", "3b", 0, 0, 0.5], ["O", "18f", 0.0091, 0.6052, 0.9324]], "relaxed_in": "r²SCAN", "starting_structure": "a calculated one, made by putting other elements into a structure from the Materials Project or the Crystallography Open Database and relaxing it with the learned potential PET-OMat"}, "values": {"electron_mass_mₑ": 0.97, "electron_masses_by_direction_mₑ": {"in the ab plane": 0.65, "along c": 41}, "electron_density_of_states_mass_mₑ": 3.5, "effective_density_of_conduction_states_at_300_K_per_cm3": 1.7e+20, "conduction_bottom_at": "near k = (0.34, 0.34, 0)", "distance_to_the_next_conduction_band_eV": 1.07, "hole_mass_mₑ": 1.9, "hole_masses_by_direction_mₑ": {"in the ab plane": 3.4, "along c": 1.0}, "hole_density_of_states_mass_mₑ": 2.0, "effective_density_of_valence_states_at_300_K_per_cm3": 7.1e+19, "valence_top_at": "Γ", "distance_to_the_next_valence_band_eV": 0.47}, "ground_state": {"method": "r²SCAN", "program": "dft", "energy_above_hull_meV_per_atom": 9, "magnetic_order": "none"}, "run_times": {"this_property": ["r²SCAN single point with band energies, 2 runs (12 atoms, 49 k-points): 9 s (bands at 1 k-point) and 16 s (bands at 35 k-points) on 4 vCPUs (AMD EPYC).", "r²SCAN single point with band energies, 4 runs (12 atoms, 49 k-points): from 20 s to 29 s (both of those: bands at 320 k-points) on 16 vCPUs (AMD EPYC), summing to 96 s.", "BoltzTraP2, band interpolation and Boltzmann transport (12 atoms, 3 bands, 457 irreducible k-points): 4 s on 4 vCPUs (AMD EPYC).", "Together these used 28 vCPU-minutes."]}}